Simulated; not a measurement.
{"material": "amorphous SiO₂/largely crystalline HfO₂ with an oxide layer of 75% Ga and 25% Sm", "family": "dipole layers between amorphous silica and largely crystalline hafnia", "design": {"dopant": "Ga", "codopant": "Sm", "share": 25}, "added_cations_1e14_per_cm2": {"Ga": 5.44, "Sm": 1.81}, "method": "Learned potentials made this structure. NEP89 quenched the two films, and PET-MAD relaxed them, and then, with every mass set to 25 u, melted the middle of the stack at 5000 K, held it at 3200 K for 4.5 ps, cooled it to 1400 K in 9 ps and then to 100 K, and relaxed it. r²SCAN in our DFT code at 500 eV (PAW, Γ point, dipole correction) then relaxed it for up to 12 steps, towards 0.12 eV/Å. Atoms tagged 0 stayed where the potentials put them, and those tagged 2 moved as one body. The undoped stacks' and crystalline oxides' values were calculated beforehand in our DFT code, with the same PAW files. A threshold shift is the vacuum step of a blank, which is the same stack with a layer of HfO₂, less this stack's. The learned potential is poor for open 4f shells, so it melted Y in place of Sm, and only the DFT relaxation tells the two apart. There Sm is trivalent, with its 4f electrons held in the core, so their levels are left out of the gap.", "check_against_measurements": "This method missed its check: for six elements, differences between mean shifts were 0.32 V off, where 0.25 was allowed and predicting no change gives 0.44. That supports a large change's direction, and not its size. The other quantities are unchecked. No measured shift was compared for Ga. No measured shift was compared for Sm.", "limits": "There is no silicon channel, gate metal or fixed charge, and the layer was put at the interface by hand. The potentials have no explicit long-range electrostatics. PET-MAD's energies favour large dipoles more than r²SCAN's do, so it probably exaggerates differences between layers. The slab's free faces can set its gap. The melt's height is fixed by an assumed volume for each oxide, which the added thickness mostly repeats.", "note": "This is one small glass. Its step scatters from glass to glass by 0.6 to 1.2 V, depending on the layer, so only the mean of many is a prediction. A state's shares are as our DFT code divides it among the atoms, and another division would give other shares.", "caution": "Some of these results are doubtful; see the notes after them.", "zero_of_the_shifts": "The blank only adds HfO₂ to HfO₂, which should shift nothing, yet its vacuum step lies 0.26 ± 0.05 V from that of the stack with no layer, for an unknown cause. So the zero of these shifts is unsure by about that much, and those from the blank were mostly more negative than the measured ones. This layer's mean shift is negative from the blank and positive from the stack with no layer, so the calculation doesn't show which way it moves a threshold.", "threshold_shift_of_all_cells_V": {"mean": -0.118, "standard_error": 0.086, "cells": 127, "mean_from_the_stack_with_no_layer": 0.145}, "r2SCAN": {"vacuum_step_hafnia_less_silica_eV": -0.86, "slab_gap_eV": 3.75, "highest_filled_state_shares": {"Si": 0.0, "O": 0.95, "Hf": 0.05, "Ga": 0.0, "Sm": 0.0}, "lowest_empty_state_shares": {"Si": 0.08, "O": 0.57, "Hf": 0.06, "Ga": 0.22, "Sm": 0.06}, "threshold_shift_V": 0.008, "largest_force_left_eV_per_angstrom": 0.076, "dopants": {"Ga": {"effective_coordination_number": 3.87, "oxygen_bond_angstrom": 1.862, "share_of_its_oxygens_on_Si": 0.55, "share_of_its_oxygens_on_Hf": 0.45}, "Sm": {"effective_coordination_number": 6.05, "oxygen_bond_angstrom": 2.385, "share_of_its_oxygens_on_Si": 0.42, "share_of_its_oxygens_on_Hf": 0.5}}, "Si_O_Si_bridges": 38, "oxygens_on_one_Si": 20, "O_O_bonds": 0}, "structure_from_the_learned_potentials": {"cell_angstrom": [10.5, 10.5, 29.0], "elements": "Si O Si O O O O O O Si O O O O Si Si O Si O Si O O O O Si O Si Si O O Si O O Si Si Si O O O Si O Si O O O Si Si Si Si O O O O O O O O O O O Si Si O O Si O O Si O O O O O O O Hf Hf O O Hf O O O Hf O O Hf O Hf O O Hf O Hf O O Hf Hf O O Hf O O Hf O O O O Hf Hf Hf O O O O O Hf O Hf O O O O O O O O Hf Hf O O O Hf Hf Hf O O O O O O Hf Hf O O O O Ga O O Ga O O O O O Ga Sm O Ga Ga O Sm Ga", "tags": "00010100001101010001111001111001111101100101001000011001000111011110001111212111112121212121211111221211212122221112212222211211122122121222122211111111111111111111", "positions_angstrom": [[9.522, 5.212, 6.548], [1.116, 10.161, 7.759], [8.882, 2.516, 6.542], [1.436, 0.152, 12.066], [2.77, 6.05, 5.716], [0.665, 6.905, 14.769], [8.828, 3.955, 5.764], [6.67, 3.954, 9.114], [2.35, 8.626, 5.834], [1.227, 9.735, 6.169], [2.633, 9.149, 13.944], [9.033, 5.353, 14.715], [7.623, 1.512, 6.274], [4.636, 8.194, 10.31], [9.323, 7.994, 6.488], [3.243, 4.558, 9.31], [2.025, 3.406, 5.453], [4.542, 7.228, 8.999], [2.175, 1.933, 7.504], [1.105, 1.686, 11.399], [8.442, 1.248, 10.581], [0.709, 1.54, 9.819], [10.272, 2.326, 12.079], [5.944, 7.46, 8.18], [6.15, 8.318, 6.8], [2.406, 2.538, 11.738], [7.551, 8.276, 13.877], [10.384, 8.079, 9.573], [2.929, 0.347, 9.511], [8.635, 5.38, 7.916], [1.447, 2.0, 6.047], [6.796, 9.718, 10.52], [5.886, 2.238, 10.987], [8.766, 9.934, 18.77], [9.967, 6.324, 13.826], [8.815, 2.587, 11.406], [1.71, 0.561, 5.326], [4.112, 3.212, 9.528], [6.216, 8.518, 12.777], [3.375, 7.465, 6.284], [9.518, 6.581, 5.706], [6.081, 2.799, 12.496], [7.717, 8.217, 6.38], [4.27, 5.783, 9.641], [3.365, 7.484, 7.91], [2.111, 4.739, 6.43], [1.618, 10.362, 13.762], [8.258, 4.146, 8.891], [6.875, 0.624, 7.441], [3.033, 4.495, 7.725], [9.944, 7.774, 7.994], [7.721, 2.841, 12.593], [0.168, 5.445, 12.67], [5.924, 9.937, 6.893], [8.842, 2.826, 8.139], [9.428, 9.29, 10.158], [4.935, 7.755, 5.829], [0.576, 4.932, 6.928], [10.242, 9.147, 5.8], [9.94, 6.683, 10.231], [8.208, 10.296, 9.902], [5.637, 2.726, 9.471], [5.98, 1.523, 8.433], [7.843, 9.738, 14.448], [5.57, 9.091, 11.342], [8.973, 3.943, 10.41], [8.337, 0.729, 19.771], [1.67, 0.915, 8.656], [10.326, 1.927, 6.17], [8.086, 10.448, 8.286], [1.857, 4.707, 10.108], [4.266, 9.931, 11.886], [4.864, 6.043, 19.978], [4.772, 9.166, 16.298], [1.403, 4.608, 23.669], [1.094, 0.073, 18.41], [8.408, 6.052, 22.139], [0.667, 2.21, 18.018], [1.473, 6.238, 20.06], [10.165, 6.609, 19.052], [8.327, 6.382, 19.964], [2.757, 0.618, 17.252], [6.652, 2.217, 21.663], [9.07, 0.708, 15.406], [1.397, 2.164, 23.607], [2.628, 1.127, 14.289], [3.152, 3.46, 23.246], [9.222, 6.593, 17.331], [6.653, 3.467, 23.25], [2.733, 3.682, 19.279], [4.906, 9.858, 23.666], [4.396, 10.204, 18.14], [10.15, 7.46, 21.648], [1.921, 6.334, 16.182], [10.161, 9.167, 19.138], [1.304, 1.052, 20.055], [7.86, 5.736, 16.218], [4.325, 4.495, 18.57], [6.656, 10.187, 21.853], [8.409, 9.864, 23.664], [3.001, 7.392, 19.344], [3.156, 4.931, 21.854], [3.98, 6.44, 15.185], [6.569, 7.308, 19.425], [10.153, 10.186, 21.842], [4.884, 0.748, 19.968], [3.151, 2.21, 21.658], [3.526, 6.16, 17.743], [4.906, 0.801, 22.144], [10.156, 8.713, 23.232], [1.404, 0.798, 22.131], [10.145, 2.214, 21.652], [1.326, 7.346, 17.78], [6.193, 4.552, 15.497], [10.278, 4.48, 18.864], [8.404, 2.172, 23.615], [4.906, 6.049, 22.142], [5.31, 4.199, 12.797], [3.158, 8.712, 23.236], [6.666, 7.465, 21.657], [3.16, 7.458, 21.653], [3.158, 10.183, 21.845], [4.9, 4.61, 23.674], [6.28, 6.52, 17.529], [2.578, 9.35, 19.008], [1.406, 7.416, 23.602], [6.156, 3.499, 18.807], [0.954, 3.113, 19.785], [6.423, 2.877, 16.636], [8.416, 7.421, 23.614], [6.655, 4.937, 21.86], [4.872, 8.459, 19.053], [8.404, 0.805, 22.137], [1.405, 6.044, 22.135], [6.519, 1.716, 19.562], [4.899, 2.167, 23.62], [5.167, 1.74, 13.417], [4.911, 7.417, 23.612], [8.406, 4.615, 23.671], [10.155, 4.931, 21.85], [6.02, 1.035, 17.707], [6.661, 8.714, 23.242], [10.152, 3.461, 23.242], [1.407, 9.858, 23.657], [8.209, 3.871, 17.057], [4.323, 3.282, 16.928], [9.298, 0.121, 17.349], [3.421, 2.529, 13.203], [7.38, 1.738, 15.403], [10.298, 2.295, 15.678], [4.698, 4.85, 14.468], [3.177, 3.798, 14.477], [0.187, 10.391, 14.43], [8.873, 7.506, 13.316], [1.199, 4.548, 16.51], [6.839, 7.32, 15.039], [0.441, 5.414, 10.931], [2.253, 2.565, 16.182], [1.418, 8.396, 10.097], [5.252, 7.377, 16.211], [10.082, 3.598, 17.049], [7.511, 8.956, 18.764], [4.562, 10.076, 14.194], [2.657, 9.59, 10.77]]}, "structure_after_r2SCAN": {"cell_angstrom": [10.5, 10.5, 29.0], "elements": "Si O Si O O O O O O Si O O O O Si Si O Si O Si O O O O Si O Si Si O O Si O O Si Si Si O O O Si O Si O O O Si Si Si Si O O O O O O O O O O O Si Si O O Si O O Si O O O O O O O Hf Hf O O Hf O O O Hf O O Hf O Hf O O Hf O Hf O O Hf Hf O O Hf O O Hf O O O O Hf Hf Hf O O O O O Hf O Hf O O O O O O O O Hf Hf O O O Hf Hf Hf O O O O O O Hf Hf O O O O Ga O O Ga O O O O O Ga Sm O Ga Ga O Sm Ga", "tags": "00010100001101010001111001111001111101100101001000011001000111011110001111212111112121212121211111221211212122221112212222211211122122121222122211111111111111111111", "positions_angstrom": [[9.522, 5.212, 6.548], [1.116, 10.161, 7.759], [8.882, 2.516, 6.542], [1.364, 0.107, 12.002], [2.77, 6.05, 5.716], [0.519, 6.922, 14.67], [8.828, 3.955, 5.764], [6.67, 3.954, 9.114], [2.35, 8.626, 5.834], [1.227, 9.735, 6.169], [2.607, 9.082, 13.829], [8.926, 5.286, 14.591], [7.623, 1.512, 6.274], [4.574, 8.221, 10.274], [9.323, 7.994, 6.488], [3.264, 4.561, 9.306], [2.025, 3.406, 5.453], [4.542, 7.228, 8.999], [2.175, 1.933, 7.504], [1.043, 1.644, 11.355], [8.415, 1.237, 10.591], [0.653, 1.511, 9.776], [10.238, 2.293, 12.072], [5.944, 7.46, 8.18], [6.15, 8.318, 6.8], [2.36, 2.486, 11.63], [7.439, 8.172, 13.758], [10.37, 8.08, 9.573], [2.921, 0.348, 9.504], [8.635, 5.38, 7.916], [1.447, 2.0, 6.047], [6.773, 9.717, 10.479], [5.885, 2.2, 10.962], [8.58, 9.745, 18.586], [9.861, 6.278, 13.733], [8.786, 2.588, 11.403], [1.71, 0.561, 5.326], [4.119, 3.211, 9.516], [6.136, 8.43, 12.666], [3.375, 7.465, 6.284], [9.518, 6.581, 5.706], [6.044, 2.827, 12.447], [7.717, 8.217, 6.38], [4.3, 5.781, 9.636], [3.365, 7.484, 7.91], [2.111, 4.739, 6.43], [1.573, 10.282, 13.68], [8.258, 4.146, 8.891], [6.875, 0.624, 7.441], [3.033, 4.495, 7.725], [9.944, 7.774, 7.994], [7.682, 2.861, 12.574], [0.125, 5.398, 12.618], [5.924, 9.937, 6.893], [8.842, 2.826, 8.139], [9.416, 9.285, 10.162], [4.935, 7.755, 5.829], [0.576, 4.932, 6.928], [10.242, 9.147, 5.8], [9.928, 6.678, 10.22], [8.198, 10.293, 9.901], [5.64, 2.724, 9.462], [5.98, 1.523, 8.433], [7.727, 9.64, 14.313], [5.53, 9.105, 11.28], [8.956, 3.927, 10.403], [8.143, 0.532, 19.58], [1.67, 0.915, 8.656], [10.326, 1.927, 6.17], [8.086, 10.448, 8.286], [1.887, 4.728, 10.106], [4.257, 9.98, 11.824], [4.684, 5.848, 19.806], [4.635, 9.003, 16.256], [1.208, 4.399, 23.484], [0.908, -0.117, 18.233], [8.213, 5.844, 21.954], [0.443, 2.042, 17.86], [1.297, 6.044, 19.883], [9.987, 6.476, 18.923], [8.14, 6.193, 19.796], [2.584, 0.452, 17.123], [6.456, 2.008, 21.478], [8.958, 0.596, 15.273], [1.202, 1.955, 23.422], [2.57, 1.064, 14.166], [2.957, 3.251, 23.061], [9.055, 6.499, 17.197], [6.458, 3.258, 23.065], [2.546, 3.464, 18.99], [4.711, 9.65, 23.481], [4.2, 10.038, 18.046], [9.955, 7.251, 21.463], [1.777, 6.251, 16.04], [9.96, 8.963, 18.977], [1.107, 0.866, 19.869], [7.719, 5.64, 16.072], [4.161, 4.342, 18.399], [6.461, 9.978, 21.668], [8.214, 9.656, 23.479], [2.824, 7.226, 19.196], [2.961, 4.722, 21.669], [3.837, 6.372, 15.029], [6.391, 7.14, 19.275], [9.958, 9.977, 21.657], [4.715, 0.575, 19.81], [2.956, 2.001, 21.473], [3.368, 6.012, 17.572], [4.711, 0.592, 21.959], [9.961, 8.505, 23.047], [1.209, 0.589, 21.946], [9.95, 2.005, 21.467], [1.174, 7.221, 17.644], [6.072, 4.44, 15.309], [10.108, 4.322, 18.706], [8.209, 1.963, 23.43], [4.711, 5.84, 21.958], [5.259, 4.229, 12.647], [2.962, 8.503, 23.051], [6.471, 7.256, 21.472], [2.965, 7.249, 21.468], [2.963, 9.974, 21.66], [4.705, 4.402, 23.489], [6.106, 6.339, 17.386], [2.393, 9.18, 18.875], [1.211, 7.208, 23.416], [5.989, 3.35, 18.658], [0.777, 2.925, 19.609], [6.282, 2.782, 16.469], [8.221, 7.212, 23.429], [6.46, 4.729, 21.675], [4.688, 8.285, 18.961], [8.209, 0.596, 21.952], [1.21, 5.836, 21.95], [6.34, 1.553, 19.374], [4.704, 1.958, 23.435], [5.121, 1.795, 13.385], [4.716, 7.209, 23.427], [8.21, 4.406, 23.486], [9.96, 4.723, 21.665], [5.798, 0.909, 17.536], [6.466, 8.506, 23.057], [9.956, 3.252, 23.057], [1.212, 9.65, 23.472], [8.037, 3.777, 16.909], [4.215, 3.196, 16.726], [9.157, -0.056, 17.186], [3.355, 2.477, 13.096], [7.231, 1.573, 15.3], [10.078, 2.228, 15.519], [4.575, 4.816, 14.304], [3.05, 3.784, 14.304], [0.157, 10.303, 14.384], [8.755, 7.419, 13.18], [0.988, 4.499, 16.339], [6.711, 7.237, 14.921], [0.474, 5.442, 10.902], [2.096, 2.475, 16.066], [1.409, 8.378, 10.083], [5.09, 7.232, 16.107], [9.903, 3.506, 16.904], [7.319, 8.774, 18.551], [4.591, 10.052, 14.178], [2.642, 9.58, 10.746]]}, "notes_on_the_results": {"known_limit": "Where our DFT code holds a lanthanide's 4f shell in the core, it uses pslibrary's PAW files with an added f projector. That projector was set by agreement with VASP, so a repeat in VASP isn't wholly independent. "}, "run_times": ["melt and quench of 2 cells with the learned potential PET-MAD, 64 runs (164 atoms): 2,119 to 5,181 s each on 4 vCPUs (AMD EPYC, Intel Xeon).", "r²SCAN relaxation in our DFT code, 128 runs (164 atoms): 123 to 855 s each on 16 vCPUs (AMD EPYC, Intel Xeon).", "HSE06 single point in our DFT code, 4 runs (164 atoms): 440 to 937 s each on 16 vCPUs (AMD EPYC, Intel Xeon)."]}